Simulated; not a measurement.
{"formula": "Li3Ba2HgSb4", "space_group": "P-4m2", "property": "electric field gradients and quadrupole couplings", "method": {"name": "r²SCAN+rVV10", "program": "dft", "known_error": "These runs use's own PAW data, which differ from the ground state's."}, "notes": ["The gradients are for atoms at rest. Vzz is the tensor's principal value of largest size. A coupling is the size of eQVzz/h, for the isotope's tabulated quadrupole moment Q (Stone, IAEA, INDC(NDS)-0833, 2021). A site's number counts its element's sites in the structure's order.", "Spin–orbit coupling is left out, which can move the gradients at and beside Hg and Sb. In our tests it moved some heavy elements' by next to nothing, and Bi's in Bi₂Se₃ by over half.", "We haven't compared a gradient at Hg with measurement, so the known error doesn't cover it."], "caution": "Some of these results are doubtful; see the notes after them.", "structure": {"cell": {"a": 4.78, "c": 11.647}, "sites": [["Li", "1a", 0, 0, 0], ["Li", "2g", 0, 0.5, 0.3749], ["Ba", "2g", 0, 0.5, 0.7453], ["Hg", "1b", 0.5, 0.5, 0], ["Sb", "1c", 0.5, 0.5, 0.5], ["Sb", "1d", 0, 0, 0.5], ["Sb", "2g", 0, 0.5, 0.1423]], "relaxed_in": "r²SCAN+rVV10", "starting_structure": "a calculated one from the Alexandria database"}, "values": {"sites": {"Li1": {"Vzz_1e21_V_per_m2": -0.04}, "Li2": {"Vzz_1e21_V_per_m2": -0.04, "asymmetry": 0.26, "isotope": "7Li", "quadrupole_coupling_size_MHz": 0.04, "highest_NQR_line_MHz": 0.02}, "Ba": {"Vzz_1e21_V_per_m2": -2.8, "asymmetry": 0.83, "isotope": "137Ba", "quadrupole_coupling_size_MHz": 16.0, "highest_NQR_line_MHz": 8.85}, "Hg": {"Vzz_1e21_V_per_m2": -0.31, "asymmetry": 0.0, "Vzz_axis": "along c", "isotope": "201Hg", "quadrupole_coupling_size_MHz": 2.92, "highest_NQR_line_MHz": 1.46}, "Sb1": {"Vzz_1e21_V_per_m2": -37.5, "asymmetry": 0.0, "isotope": "121Sb", "quadrupole_coupling_size_MHz": 493, "highest_NQR_line_MHz": 148}, "Sb2": {"Vzz_1e21_V_per_m2": -40.2, "asymmetry": 0.0, "isotope": "121Sb", "quadrupole_coupling_size_MHz": 528, "highest_NQR_line_MHz": 158}, "Sb3": {"Vzz_1e21_V_per_m2": -22.5, "asymmetry": 0.78, "isotope": "121Sb", "quadrupole_coupling_size_MHz": 295, "highest_NQR_line_MHz": 80.9}}}, "ground_state": {"method": "r²SCAN+rVV10", "program": "dft", "energy_above_hull_meV_per_atom": 0, "magnetic_order": "none"}, "notes_on_the_results": {"notes": ["At Hg, a coarser mesh of k-points changes the gradient by 9%.", "At Li1, Li2, Ba, Sb1, Sb2 and Sb3, a coarser mesh of k-points may change the gradient by up to a quarter, or by 0.04 × 10²¹ V/m² where it is small.", "At Li1 the asymmetry comes out as 0.00, and 7Li's coupling and highest NQR line as 0.037 and 0.018 MHz. Only Vzz is given as a value, and it shows only that the gradient is near zero, since in a metal so small a one may be mostly the k-mesh's noise.", "Where the asymmetry is near 1, Vzz's sign and axis say little."]}, "run_times": {"this_property": ["r²SCAN+rVV10 single point with electric field gradients (10 atoms, 1,440 k-points): 3.0 min on 4 vCPUs (Intel Xeon).", "r²SCAN+rVV10 single point with electric field gradients on a coarser k-mesh as a check (10 atoms, 726 k-points): 2.1 min on 4 vCPUs (Intel Xeon).", "Together these used 20 vCPU-minutes."]}}